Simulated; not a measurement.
{"formula": "Sr2La2CoFeO8", "space_group": "Pm", "property": "phonon spectrum", "method": {"name": "harmonic phonons by finite displacements in r²SCAN+U", "program": "Our DFT code for the forces and phonopy 4.13 for the interpolation, with our own scripts for the force constants and sums", "known_error": "In our tests of r²SCAN, 11 of 136 crystals with a measured structure had an imaginary mode, and in 7 crystals whose lowest mode was at 20i to 73i cm⁻¹, VASP's lay within 9 cm⁻¹ of it."}, "notes": ["The force constants are from frozen waves at 8 distinct wavevectors, on a superlattice that is at least 10 Å across.", "The LO–TO splitting is from Born charges and ε∞ found by perturbation theory in our DFT code with PBEsol+U, on the crystal as relaxed in PBEsol+U, with a U of 3.32 eV on Co and 3.5 eV on Fe, so the longitudinal modes and the highest frequency are less sure than the rest.", "The optical frequencies at Γ are without the shift of the longitudinal modes.", "The zone's boundary is listed only where a wave doubles the cell.", "The dispersion's lines are in the reciprocal axes of the conventional cell, and run from Γ up to the wave that doubles the primitive cell. A point with * is interpolated, which is least sure for the lowest branches, and can make a real mode imaginary. At ζ = 0 the longitudinal modes have their shift for that direction.", "A negative frequency is an imaginary one.", "Wavevectors q are in the reciprocal axes of the conventional cell.", "The remaining notes are on the crystal's structure and ground state.", "In our tests on oxides, the gap in r²SCAN with a U missed measured ones by 0.5 eV on average, and was about as often too wide as too narrow.", "r²SCAN+U can choose the wrong magnetic order, or give one to a crystal that really has none.", "With a U, an order of the d orbitals can distort a crystal far more than it really does."], "caution": "Some of these results are doubtful; see the notes after them.", "values": {"has_imaginary_modes": true, "most_imaginary_frequency_cm-1": -41, "most_imaginary_at": "Γ", "highest_frequency_cm-1": 720, "optical_frequencies_at_gamma_cm-1": [-41, 82, 90, 92, 131, 133, 135, 138, 152, 155, 162, 165, 184, 192, 200, 206, 216, 227, 241, 242, 247, 256, 274, 291, 334, 347, 355, 356, 374, 393, 399, 399, 465, 475, 477, 491, 631, 646, 648], "highest_longitudinal_frequency_at_gamma_cm-1": 687, "frequencies_at_zone_boundary_cm-1": {"q = (1/2, 0, 1/2)": [35, 68, 86, 89, 100, 107, 113, 121, 137, 143, 147, 156, 169, 175, 190, 191, 201, 207, 215, 230, 251, 257, 262, 265, 304, 307, 307, 325, 334, 337, 359, 369, 370, 413, 444, 462, 478, 486, 537, 611, 650, 716], "q = (1/2, 0, 0)": [35, 72, 79, 90, 99, 112, 113, 121, 138, 146, 147, 155, 166, 175, 185, 194, 206, 210, 216, 232, 250, 251, 259, 266, 304, 307, 308, 325, 332, 341, 357, 369, 378, 417, 436, 461, 473, 490, 536, 611, 650, 715], "q = (0, 0, 1/2)": [42, 42, 77, 79, 84, 106, 120, 127, 131, 135, 139, 146, 150, 162, 163, 166, 166, 182, 195, 216, 224, 238, 260, 265, 276, 291, 332, 342, 346, 356, 356, 395, 400, 408, 435, 473, 477, 493, 559, 631, 646, 648], "q = (0, 1/2, 1/2)": [70, 74, 79, 80, 112, 117, 125, 132, 137, 142, 146, 149, 153, 162, 184, 191, 199, 204, 205, 225, 246, 254, 269, 280, 302, 314, 323, 324, 337, 356, 356, 363, 397, 412, 440, 454, 461, 480, 541, 603, 650, 720], "q = (1/2, 1/2, 0)": [71, 77, 83, 99, 109, 111, 120, 124, 133, 144, 154, 159, 172, 182, 196, 203, 206, 214, 237, 245, 252, 266, 281, 284, 314, 318, 322, 329, 332, 341, 350, 362, 403, 405, 443, 445, 481, 489, 600, 632, 632, 642], "q = (1/2, 1/2, 1/2)": [74, 74, 86, 98, 105, 109, 122, 126, 136, 140, 155, 156, 170, 187, 198, 203, 212, 218, 230, 248, 250, 265, 283, 284, 313, 316, 324, 329, 331, 340, 357, 361, 401, 403, 444, 448, 479, 487, 600, 632, 632, 642], "q = (0, 1/2, 0)": [77, 80, 88, 93, 102, 104, 114, 117, 124, 125, 156, 162, 166, 169, 185, 189, 214, 214, 219, 241, 242, 247, 262, 273, 285, 304, 320, 320, 330, 336, 338, 356, 401, 405, 445, 459, 482, 484, 541, 603, 647, 720]}, "dispersion_cm-1": {"(ζ, 0, 0)": {"ζ = 0": [-42, 0, 0, 0, 86, 92, 110, 131, 133, 136, 138, 152, 155, 165, 183, 184, 199, 200, 207, 216, 227, 242, 246, 254, 274, 279, 291, 334, 352, 355, 373, 389, 398, 399, 409, 466, 475, 477, 492, 631, 648, 683], "ζ = 1/4*": [-12, 52, 59, 85, 90, 98, 109, 124, 132, 140, 148, 151, 171, 172, 181, 182, 198, 203, 222, 229, 232, 242, 252, 269, 270, 295, 296, 332, 347, 365, 373, 376, 380, 403, 423, 463, 473, 490, 504, 633, 639, 700], "ζ = 1/2": [35, 72, 79, 90, 99, 112, 113, 121, 138, 146, 147, 155, 166, 175, 185, 194, 206, 210, 216, 232, 250, 251, 259, 266, 304, 307, 308, 325, 332, 341, 357, 369, 378, 417, 436, 461, 473, 490, 536, 611, 650, 715]}, "(0, ζ, 0)": {"ζ = 0": [0, 0, 0, 44, 82, 90, 96, 131, 133, 135, 140, 152, 155, 162, 184, 192, 197, 200, 206, 215, 241, 241, 244, 247, 256, 276, 294, 335, 347, 356, 374, 393, 397, 399, 403, 465, 475, 477, 491, 631, 646, 687], "ζ = 1/4*": [51, 55, 78, 84, 85, 96, 99, 127, 129, 132, 152, 158, 163, 178, 179, 186, 193, 208, 212, 233, 238, 243, 248, 255, 274, 291, 303, 320, 340, 349, 370, 378, 393, 402, 423, 463, 472, 490, 505, 629, 638, 706], "ζ = 1/2": [77, 80, 88, 93, 102, 104, 114, 117, 124, 125, 156, 162, 166, 169, 185, 189, 214, 214, 219, 241, 242, 247, 262, 273, 285, 304, 320, 320, 330, 336, 338, 356, 401, 405, 445, 459, 482, 484, 541, 603, 647, 720]}, "(0, 0, ζ)": {"ζ = 0": [-42, 0, 0, 0, 82, 90, 92, 131, 133, 137, 138, 152, 155, 162, 165, 184, 194, 205, 206, 215, 227, 242, 247, 255, 274, 291, 334, 347, 355, 356, 364, 387, 398, 399, 439, 473, 477, 485, 548, 631, 646, 648], "ζ = 1/4*": [21, 43, 51, 69, 75, 92, 96, 130, 131, 135, 138, 156, 157, 160, 166, 169, 176, 196, 203, 213, 217, 249, 256, 271, 274, 280, 339, 341, 355, 355, 357, 393, 397, 401, 437, 474, 477, 489, 554, 631, 646, 648], "ζ = 1/2": [42, 42, 77, 79, 84, 106, 120, 127, 131, 135, 139, 146, 150, 162, 163, 166, 166, 182, 195, 216, 224, 238, 260, 265, 276, 291, 332, 342, 346, 356, 356, 395, 400, 408, 435, 473, 477, 493, 559, 631, 646, 648]}}, "density_of_states": {"bin_width_cm-1": 40, "percent_of_modes": [0, 6, 11, 12, 11, 9, 9, 7, 8, 7, 4, 6, 3, 1, 1, 3, 2, 2], "percent_imaginary": 0.1}, "mean_frequency_cm-1": null, "zero_point_energy_meV_per_atom": null, "vibrational_entropy_J_per_K_mol_atoms": null, "isochoric_heat_capacity_J_per_K_mol_atoms": null}, "structure": {"cell": {"a": 5.401, "b": 5.386, "c": 6.97, "beta": 112.72}, "sites": [["Sr", "1a", 0, 0, 0], ["Sr", "1b", 0.209, 0.5, 0.4233], ["La", "1a", 0.6993, 0, 0.4293], ["La", "1b", 0.4928, 0.5, 0.9924], ["Co", "1a", 0.35, 0, 0.7044], ["Fe", "1b", 0.8587, 0.5, 0.72], ["O", "1a", 0.2093, 0, 0.3756], ["O", "1a", 0.5338, 0, 0.0697], ["O", "1b", 0.0218, 0.5, 0.0341], ["O", "1b", 0.6791, 0.5, 0.3655], ["O", "2c", 0.1052, 0.2474, 0.7089], ["O", "2c", 0.6023, 0.25, 0.7163]], "relaxed_in": "r²SCAN+U (U = 2.3 eV on Co and 2.5 eV on Fe)", "starting_structure": "a calculated one from the Materials Project"}, "ground_state": {"method": "r²SCAN+U", "program": "our DFT code", "energy_above_hull_meV_per_atom": 20, "magnetic_order": "antiferromagnetic"}, "notes_on_the_results": {"notes": ["There are imaginary modes at 1 of the 8 wavevectors that were calculated. The lowest calculated mode is 41i cm⁻¹ at Γ. It has 65% of its kinetic energy on O and 31% on La, and moves the atoms mostly along b. O moves furthest. So the crystal would distort at 0 K, unless zero-point motion prevents it. Heat can make such a structure stable, which harmonic phonons can't show.", "The sums over the modes don't count as values, since they need every mode to be real. With every imaginary mode taken as a real one of the same size, the sums over the zone give a mean frequency of 279 cm⁻¹, a zero-point energy of 51.9 meV per atom, and at 298 K an entropy of 24.4 and a heat capacity of 20.9 J/(K·mol of atoms).", "The forces are those of its calculated antiferromagnetic order at 0 K.", "Its d or f orbitals are ordered, and how its modes split depends on which of their states the search found.", "The remaining notes are on the crystal's structure and ground state.", "The crystal's relaxation began in space group Amm2 with 14 atoms in the primitive cell, and didn't keep that symmetry.", "Another structure of this formula, one from the Materials Project in space group Amm2, lies 19 meV per atom below the crystal."]}, "run_times": {"this_property": ["Our DFT code, r²SCAN+U single point, 215 runs (spin-polarised): from 99 s (28 atoms, 144 k-points) to 7.7 min (56 atoms, 72 k-points) on 16 vCPUs (AMD EPYC), summing to 16 h.", "Our DFT code, PBEsol+U single point, 2 runs (28 atoms, 32 k-points, spin-polarised): 38 to 70 s each on 4 vCPUs (AMD EPYC).", "Our DFT code, PBEsol+U single point (28 atoms, 128 k-points, spin-polarised): 36 s on 16 vCPUs (AMD EPYC).", "Our DFT code, PBEsol+U search for the lowest filling of the orbitals (28 atoms, 8 k-points, spin-polarised, light settings): 5.6 min on 4 vCPUs (AMD EPYC).", "Our DFT code, PBEsol+U relaxation, 2 runs (28 atoms, spin-polarised): 41 s (100 k-points, 2 steps) and 64 s (60 k-points, 8 steps) on 16 vCPUs (AMD EPYC).", "Our DFT code, PBEsol+U single point with band energies, 2 runs (28 atoms, 100 k-points, spin-polarised): 38 s (bands at 21 k-points) and 77 s (bands at 125 k-points) on 16 vCPUs (AMD EPYC).", "Our DFT code, PBEsol+U DFPT permittivity and Born charges with their ground state (28 atoms, 100 k-points, 864-point k-mesh for the field's response in a reduced basis, spin-polarised): 21 min on 32 vCPUs (Intel Xeon).", "phonopy, phonon spectrum and thermal properties from given force constants (14 atoms): 4 s on 4 vCPUs (AMD EPYC).", "phonopy, phonon density of states from given force constants (14 atoms): 2 s on 4 vCPUs (AMD EPYC).", "phonopy, phonon dispersion from given force constants (14 atoms): 2 s on 4 vCPUs (AMD EPYC).", "Together these used 268 vCPU-hours."]}}